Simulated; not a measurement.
{"formula": "BaGeV2O8", "space_group": "P-3", "property": "lattice thermal conductivity", "of": {"temperature_K": 600}, "method": {"name": "the phonons' Boltzmann equation with three-phonon, four-phonon and isotope scattering, and wave-like tunnelling between branches, on forces from r²SCAN", "program": "The DFT code, phono3py 4.13 and FourPhonon 1.3, with our own scripts for the force constants", "known_error": "In our test of r²SCAN near 300 K on 7 crystals with such strongly damped phonons, it was typically a factor of 1.4 from the measured value, and mostly too low."}, "notes": ["The crystal is taken as perfectly ordered, and any mixing of its elements on one kind of site, as in a solid solution, would usually lower the conductivity, and greatly if their masses differ widely.", "The conductivity is a mean over directions, for the perfect lattice as it is at 0 K, whether or not that survives to this temperature.", "The force constants were fitted to the forces in 118 randomly displaced supercells, with Born charges found by perturbation theory with r²SCAN.", "The strongest bonds set the cubic forces' share, which says little of a loosely held atom.", "The carriers' medians are weighted by the heat that each mode carries, and that of the free path needn't be the product of the other two. These medians follow whichever modes still carry the heat, so more scattering can raise them.", "Branches are counted from the lowest at each wavevector.", "The phonons' mesh has 847 wavevectors, and a listed mode's share of the heat is that of all its equivalent wavevectors together. The modes nearest Γ also stand for the longer waves that the mesh misses, so their shares, and those of the lowest frequencies, depend on the mesh. The four-phonon rates are sampled at random, so the lifetime and share of a mode that is scattered mostly that way can be far off.", "Tunnelling between branches is in the conductivity, and is left out of the shares of the heat and of the medians.", "An element's sites are numbered in the order in which the structure lists them.", "Wavevectors q are in the reciprocal axes of the conventional cell.", "The remaining notes are on the crystal's structure and ground state.", "In our tests on thirteen oxides of pentavalent V, the gap in r²SCAN was from 13% narrower than the measured one to 30% wider, and more often wider."], "caution": "Some of these results are doubtful; see the notes after them.", "structure": {"cell": {"a": 5.218, "c": 7.249}, "sites": [["Ba", "1a", 0, 0, 0], ["Ge", "1b", 0, 0, 0.5], ["V", "2d", "1/3", "2/3", 0.2788], ["O", "2d", "1/3", "2/3", 0.0511], ["O", "6g", 0.0682, 0.3138, 0.3438]], "relaxed_in": "r²SCAN", "starting_structure": "a calculated one from the Alexandria database"}, "values": {"conductivity_W_per_m_K": 1.5, "conductivity_by_axis_W_per_m_K": {"a": 1.8, "b": 1.8, "c": 1.1}, "isotopically_pure_conductivity_W_per_m_K": 1.5, "conductivity_in_100_nm_grains_W_per_m_K": 1.4, "conductivity_by_axis_within_one_100_nm_grain_W_per_m_K": {"a": 1.7, "b": 1.7, "c": 0.99}, "frequency_below_which_heat_is_carried_in_100_nm_grains_cm-1": {"50%": 106, "90%": 412}, "percent_of_heat_by_the_lowest_three_branches_in_100_nm_grains": 43, "lattice_thermal_diffusivity_mm2_per_s": 0.59, "isochoric_heat_capacity_MJ_per_m3_K": 2.62, "heat_carriers": {"median_free_path_nm": 1.4, "median_speed_km_per_s": 2.4, "median_lifetime_ps": 0.75, "percent_of_heat_capacity_that_carries_half_the_heat": 3.7}, "frequency_below_which_heat_is_carried_cm-1": {"50%": 86, "90%": 398}, "percent_of_heat_by_frequency_cm-1": {"0 to 100": 54, "100 to 200": 16, "200 to 300": 9, "300 to 400": 11, "400 to 500": 3, "500 to 600": 0, "600 to 700": 0, "700 to 800": 2, "over 800": 5}, "percent_of_heat_by_branch": {"1": 18, "2": 13, "3": 19, "4": 4, "5": 5, "6": 3, "7 to 36": 39}, "modes_that_carry_the_most_heat": [{"branch": 3, "at": "q = (1/11, 0, 0)", "equivalent_wavevectors": 6, "frequency_cm-1": 29, "speed_km_per_s": 4.3, "lifetime_ps": 11, "percent_of_heat": 6.5}, {"branch": 1, "at": "q = (1/11, 0, 0)", "equivalent_wavevectors": 6, "frequency_cm-1": 20, "speed_km_per_s": 3.0, "lifetime_ps": 18, "percent_of_heat": 5.1}, {"branch": 2, "at": "q = (1/11, 0, 0)", "equivalent_wavevectors": 6, "frequency_cm-1": 21, "speed_km_per_s": 3.2, "lifetime_ps": 11, "percent_of_heat": 3.5}, {"branch": 3, "at": "q = (0, 0, 1/7)", "equivalent_wavevectors": 2, "frequency_cm-1": 31, "speed_km_per_s": 4.7, "lifetime_ps": 8.8, "percent_of_heat": 2.2}, {"branch": 1, "at": "q = (0, 1/11, 1/7)", "equivalent_wavevectors": 6, "frequency_cm-1": 24, "speed_km_per_s": 2.5, "lifetime_ps": 12, "percent_of_heat": 2.2}, {"branch": 1, "at": "q = (1/11, 0, 1/7)", "equivalent_wavevectors": 6, "frequency_cm-1": 24, "speed_km_per_s": 2.5, "lifetime_ps": 12, "percent_of_heat": 1.9}, {"branch": 3, "at": "q = (0, 1/11, 1/7)", "equivalent_wavevectors": 6, "frequency_cm-1": 44, "speed_km_per_s": 4.4, "lifetime_ps": 3.5, "percent_of_heat": 1.9}, {"branch": 3, "at": "q = (1/11, 0, 1/7)", "equivalent_wavevectors": 6, "frequency_cm-1": 45, "speed_km_per_s": 4.3, "lifetime_ps": 3.0, "percent_of_heat": 1.6}], "heat_capacity_weighted_anharmonic_linewidth_percent_of_frequency": 6.9, "cubic_forces_at_classical_thermal_displacements_percent_of_harmonic": 20, "four_phonon_percent_of_heat_carrying_phonons_scattering": 23, "tunnelling_percent_of_conductivity": 38}, "ground_state": {"method": "r²SCAN", "program": "dft", "energy_above_hull_meV_per_atom": 0, "magnetic_order": "none"}, "notes_on_the_results": {"notes": ["The conductivity would be 22% higher without four-phonon scattering, and unchanged in the relaxation-time approximation.", "Our own correction for the longest sound waves, which phono3py's mesh samples poorly, gives 7% of the conductivity.", "The grains' walls are taken to scatter every phonon. The conductivity in grains includes 0.59 W/(m K) of tunnelling, which was calculated again with the walls' scattering added to the modes' widths. The values by axis within one grain include tunnelling.", "Tunnelling isn't calculated again for the mean values without four-phonon scattering and with one isotope of each element, but is held at 0.59 W/(m K).", "By the fitted force constants, the lowest optical mode at Γ is 77 cm⁻¹, moving the atoms mostly perpendicular to c, with 68% of its kinetic energy on Ba, 14% on O and 10% on Ge; and the lowest mode of the waves that double the cell, at L, is 48 cm⁻¹, moving the atoms mostly perpendicular to c, with 76% of its kinetic energy on Ba and 17% on O (16% on O2). A mode can be low because its atoms are heavy, so these shares needn't show which atom is held most loosely.", "At 600 K its phonons are strongly damped. Heat then also shifts their frequencies, which is left out, and can change the value by a third or more.", "A separate calculation of its harmonic spectrum, by frozen waves, found no imaginary mode at its own wavevectors."]}, "run_times": {"this_property": ["Drawing of randomly displaced supercells: 1 s on 4 vCPUs (AMD EPYC).", "r²SCAN single point, 74 runs: from 18 s (36 atoms, 6 k-points) to 33 s (48 atoms, 2×2×2 k-mesh) on 4 vCPUs (Intel Xeon), summing to 32 min.", "r²SCAN single point, 48 runs (60 atoms): from 5 s (6 k-points) to 22 s (2×2×2 k-mesh) on 16 vCPUs, summing to 9.2 min.", "r²SCAN DFPT permittivity and Born charges with their ground state (12 atoms, 72 k-points, further k-points of its own for the field's response): 10 s on 16 vCPUs (Intel Xeon).", "phono3py and FourPhonon, phonon Boltzmann transport with three-phonon scattering and randomly sampled four-phonon processes, after a fit of force constants to given forces (12 atoms, 847 three-phonon q-points): 4.6 min on 16 vCPUs (Intel Xeon).", "Together these used 5.8 vCPU-hours."]}}